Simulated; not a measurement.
{"formula": "RbAu(IO3)4", "space_group": "C2", "property": "electric field gradients and quadrupole couplings", "method": {"name": "r²SCAN", "program": "dft", "known_error": "These runs use's own PAW data, which differ from the ground state's."}, "notes": ["The gradients are for atoms at rest. Vzz is the tensor's principal value of largest size. A coupling is the size of eQVzz/h, for the isotope's tabulated quadrupole moment Q (Stone, IAEA, INDC(NDS)-0833, 2021). A site's number counts its element's sites in the structure's order.", "Spin–orbit coupling is left out, which can move the gradients at and beside Au and I. In our tests it moved some heavy elements' by next to nothing, and Bi's in Bi₂Se₃ by over half.", "The remaining notes are on the crystal's structure and ground state.", "In our tests on compounds of Rh, Ir, Pd, Pt or Au with oxygen or a halogen, the gap in r²SCAN was typically 30 to 50% narrower than HSE06's, which may itself be too wide."], "caution": "Some of these results are doubtful; see the notes after them.", "values": {"sites": {"Rb": {"Vzz_1e21_V_per_m2": -2.77, "asymmetry": 0.65, "isotope": "87Rb", "quadrupole_coupling_size_MHz": 8.93, "highest_NQR_line_MHz": 4.77}, "Au": {"Vzz_1e21_V_per_m2": 13.4, "asymmetry": 0.18, "Vzz_axis": "along b", "isotope": "197Au", "quadrupole_coupling_size_MHz": 178, "highest_NQR_line_MHz": 89.3}, "I1": {"Vzz_1e21_V_per_m2": -58.3, "asymmetry": 0.45, "isotope": "127I", "quadrupole_coupling_size_MHz": 970, "highest_NQR_line_MHz": 281}, "I2": {"Vzz_1e21_V_per_m2": -55.7, "asymmetry": 0.27, "isotope": "127I", "quadrupole_coupling_size_MHz": 927, "highest_NQR_line_MHz": 274}, "O1": {"Vzz_1e21_V_per_m2": 15.2, "asymmetry": 0.11, "isotope": "17O", "quadrupole_coupling_size_MHz": 9.4, "highest_NQR_line_MHz": 2.81}, "O2": {"Vzz_1e21_V_per_m2": -15.1, "asymmetry": 0.82, "isotope": "17O", "quadrupole_coupling_size_MHz": 9.32, "highest_NQR_line_MHz": 2.54}, "O3": {"Vzz_1e21_V_per_m2": 13.7, "asymmetry": 0.92, "isotope": "17O", "quadrupole_coupling_size_MHz": 8.46, "highest_NQR_line_MHz": 2.27}, "O4": {"Vzz_1e21_V_per_m2": 14.5, "asymmetry": 0.25, "isotope": "17O", "quadrupole_coupling_size_MHz": 8.97, "highest_NQR_line_MHz": 2.66}, "O5": {"Vzz_1e21_V_per_m2": 14.1, "asymmetry": 0.1, "isotope": "17O", "quadrupole_coupling_size_MHz": 8.71, "highest_NQR_line_MHz": 2.61}, "O6": {"Vzz_1e21_V_per_m2": 15.0, "asymmetry": 0.24, "isotope": "17O", "quadrupole_coupling_size_MHz": 9.27, "highest_NQR_line_MHz": 2.75}}}, "structure": {"cell": {"a": 13.637, "b": 5.549, "c": 8.395, "beta": 108.8}, "sites": [["Rb", "2a", 0, 0.0008, 0], ["Au", "2b", 0, 0.1697, 0.5], ["I", "4c", 0.1544, 0.4753, 0.3453], ["I", "4c", 0.1782, 0.4261, 0.833], ["O", "4c", 0.0297, 0.5481, 0.1996], ["O", "4c", 0.1007, 0.1513, 0.7307], ["O", "4c", 0.1185, 0.1665, 0.409], ["O", "4c", 0.15, 0.6371, 0.5292], ["O", "4c", 0.199, 0.3009, 0.04], ["O", "4c", 0.2025, 0.8355, 0.1973]], "relaxed_in": "r²SCAN", "starting_structure": "a measured one from the Crystallography Open Database"}, "ground_state": {"method": "r²SCAN", "program": "dft", "energy_above_hull_meV_per_atom": 0, "magnetic_order": "none"}, "notes_on_the_results": {"notes": ["By Löwdin's projections in the DFT code, Au's d orbitals hold 8.98 electrons, and dxy + dx²−y² − (dxz + dyz)/2 − dz² is −0.73, with z along the axis of Vzz. These counts move charge from anions to cations, so they compare only between sites with like neighbours, and to about 0.03 electron. A positive imbalance makes Vzz more positive, but uneven p orbitals, which aren't counted, often outweigh it.", "The gradient at Au is less sure than the known error says. Those of linear gold(I) were 11 to 38% too small, and those of square-planar gold(III) up to 1.9 mm/s off, most of all where the measured one is near zero.", "Where the asymmetry is near 1, Vzz's sign and axis say little."]}, "run_times": {"this_property": ["r²SCAN single point with electric field gradients (18 atoms, 135 k-points): 55 s on 4 vCPUs (Intel Xeon).", "r²SCAN single point (18 atoms, 135 k-points): 21 s on 16 vCPUs (AMD EPYC).", "Together these used 9.3 vCPU-minutes."]}}